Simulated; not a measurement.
{"formula": "MnInTaO6", "space_group": "P4_2nm", "property": "relaxed structure and formation energy", "method": {"name": "r²SCAN+U (U = 1.7 eV on Mn)", "program": "dft", "known_error": "On oxides and halides with a U in our tests, it missed measured formation enthalpies by 0.03 eV per atom and volumes by 1% on average. Its competing phases and elements may have used one too. Put on one zero, their energies agreed within 0.13 meV per atom in nine of ten, but about one magnetic run in fifty ended in another state."}, "notes": ["A learned potential took the relaxation's first steps, and DFT finished it. No distortion of lower symmetry was looked for, except any that an order of spins or orbitals brings, so the crystal may be unstable against one.", "The values with spin–orbit coupling rest on a further run, with no atom moved and the spins started along c. All the others leave it out.", "The hull is built from a list of measured and predicted phases of these elements, in the same method. Most of those were relaxed by a learned potential and then loosely by DFT, which in a few left the potential's cell as it was.", "The energies of the metals with a U, and of O₂, F₂ and Cl₂, each have a shift that is fitted to measured formation enthalpies.", "A label such as O1 counts that element's sites, in the structure's order.", "Our list of phases has no other structure of this formula, so none was compared.", "Its gap is called direct or indirect in the zone of the magnetic cell, which is twice as large as the crystal's primitive cell and folds its bands.", "In our tests on oxides, the gap in r²SCAN with a U missed measured ones by 0.5 eV on average, and was about as often too wide as too narrow.", "r²SCAN+U can choose the wrong magnetic order, or give one to a crystal that really has none."], "values": {"formation_energy_eV_per_atom": -2.371, "energy_above_hull_meV_per_atom": 62, "band_gap_eV": 1.69, "gap_is_direct": true, "least_direct_gap_eV": 1.69, "density_g_per_cm3": 7.35, "volume_Å3_per_atom": 11.21, "magnetic_order": "antiferromagnetic", "kind_of_order_is_decided_in_this_method": true, "net_moment_μB_per_formula_unit": 0.0, "formation_energy_with_spin_orbit_eV_per_atom": -2.369, "band_gap_with_spin_orbit_eV": 1.69, "dimensions_of_bonding": 3, "is_polar": true, "nearest_neighbours_Å": {"Mn–O": 1.91, "Ta–O": 1.97, "In–O": 2.12}, "neighbours": {"Mn": "6 O at 1.91 Å [MnO₆ octahedron, angles 77 to 98°]", "In": "6 O (2 at 2.12, 2 at 2.13 and 2 at 2.19 Å) [InO₆ octahedron, angles 77 to 102°]", "Ta": "6 O (2 at 1.97, 2 at 1.99 and 2 at 2.00 Å) [TaO₆ octahedron, angles 73 to 98°]", "O1": "1 Mn at 1.91 Å, 1 Ta at 2.00 Å and 1 In at 2.12 Å", "O2": "1 Mn at 1.91 Å, 1 Ta at 1.99 Å and 1 In at 2.13 Å", "O3": "1 Mn at 1.91 Å, 1 Ta at 1.97 Å and 1 In at 2.19 Å"}, "shortest_distances_of_other_pairs_Å": {"In–Ta": 3.05, "Mn–In": 3.06, "Mn–Ta": 3.1}, "lowest_mixture_of_other_formulas": [{"formula": "InTaO4", "space_group": "P2/c", "share_of_atoms": 0.667, "formation_energy_eV_per_atom": -2.731, "structure_is_from": "the Materials Project"}, {"formula": "MnO2", "space_group": "P4_2/mnm", "share_of_atoms": 0.333, "formation_energy_eV_per_atom": -1.836, "structure_is_from": "the Materials Project"}], "energy_above_that_mixture_meV_per_atom": 62}, "structure": {"cell": {"a": 4.682, "c": 9.207}, "sites": [["Mn", "2a", 0, 0, 0], ["In", "2a", 0, 0, 0.3323], ["Ta", "2a", 0, 0, 0.6637], ["O", "4c", 0.1802, 0.1802, 0.8382], ["O", "4c", 0.1996, 0.1996, 0.1505], ["O", "4c", 0.2125, 0.2125, 0.5139]], "relaxed_in": "r²SCAN+U (U = 1.7 eV on Mn)", "before_relaxation": {"source": "a calculated one from the Alexandria database", "space_group": "P4_2nm", "cell": {"a": 4.747, "c": 9.328}, "sites": [["Mn", "2a", 0, 0, 0], ["In", "2a", 0, 0, 0.3322], ["Ta", "2a", 0, 0, 0.6633], ["O", "4c", 0.1797, 0.1797, 0.8367], ["O", "4c", 0.2001, 0.2001, 0.1515], ["O", "4c", 0.211, 0.211, 0.5144]]}}, "notes_on_the_results": {"notes": ["Through its 6 O, Mn shares edges with 1 In and 1 Ta, and corners with 4 In and 4 Ta. Through its 6 O, In shares edges with 1 Mn and 1 Ta, and corners with 4 Mn and 4 Ta. Through its 6 O, Ta shares edges with 1 Mn and 1 In, and corners with 4 Mn and 4 In.", "The formation energy is relative to Mn's fitted energy, tetragonal In, bcc Ta and O₂'s fitted energy.", "Occupations of the d shells' natural orbitals, out of 1 for each spin, with U = 1.7 eV on Mn: Mn, majority 0.99 × 3, 0.48, 0.47 and minority 0.32, 0.31, 0.14, 0.13, 0.09."]}, "run_times": {"relaxation_and_ground_state": ["The learned potential PET-OMat, first guess at the structure, which DFT may not use (18 atoms): 10 s on 4 vCPUs (AMD EPYC).", "r²SCAN+U single point, 9 runs: from 11 s (18 atoms, 75 k-points, light settings) to 47 s (18 atoms, 200 k-points, spin-polarised) on 4 vCPUs (AMD EPYC), summing to 4.5 min.", "r²SCAN+U single point, 5 runs (36 atoms, spin-polarised): from 20 s (32 k-points, light settings) to 64 s (100 k-points) on 16 vCPUs (AMD EPYC), summing to 2.6 min.", "r²SCAN+U relaxation (18 atoms, 75 k-points, spin-polarised, 6 steps): 16 s on 16 vCPUs (AMD EPYC).", "r²SCAN+U single point with band energies, 3 runs (36 atoms, spin-polarised): from 21 s (3×3×3 k-mesh, bands at 7 k-points) to 73 s (100 k-points, bands at 39 k-points) on 16 vCPUs (AMD EPYC), summing to 2.1 min.", "r²SCAN+U+SOC single point with band energies (36 atoms, 3×3×3 k-mesh, bands at 7 k-points): 2.8 min on 16 vCPUs (Intel Xeon).", "Together these used 2.4 vCPU-hours."]}}